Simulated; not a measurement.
{"formula": "RbMnBr3", "space_group": "P6_3cm", "property": "lattice thermal conductivity", "of": {"temperature_K": 300}, "method": {"name": "the phonons' Boltzmann equation with three-phonon, four-phonon and isotope scattering but none by spins, and wave-like tunnelling between branches, on forces from r²SCAN+U+rVV10", "program": "The DFT code, phono3py 4.13 and FourPhonon 1.3, with our own scripts for the force constants", "known_error": "In our tests near 300 K, some in PBEsol, crystals that were too anharmonic for this method or had imaginary modes came out at 0.3 to 4 times the measured value."}, "notes": ["The crystal is taken as perfectly ordered, and any mixing of its elements on one kind of site, as in a solid solution, would usually lower the conductivity, and greatly if their masses differ widely.", "An element's sites are numbered in the order in which the structure lists them.", "Wavevectors q are in the reciprocal axes of the conventional cell.", "The remaining notes are on the crystal's structure and ground state.", "In our tests on five chlorides and bromides, the gap in r²SCAN with a U was up to 1.5 eV too narrow.", "r²SCAN+U+rVV10 can choose the wrong magnetic order, or give one to a crystal that really has none."], "caution": "Some of these results are doubtful; see the notes after them.", "structure": {"cell": {"a": 12.806, "c": 6.483}, "sites": [["Rb", "6c", 0.3354, 0, 0], ["Mn", "2a", 0, 0, 0.1787], ["Mn", "4b", "1/3", "2/3", 0.2949], ["Br", "6c", 0.1668, 0, 0.4264], ["Br", "12d", 0.1673, 0.499, 0.5464]], "relaxed_in": "r²SCAN+U+rVV10 (U = 1.7 eV on Mn)", "starting_structure": "a calculated one from the Open Quantum Materials Database"}, "values": {"conductivity_W_per_m_K": null}, "ground_state": {"method": "r²SCAN+U+rVV10", "program": "dft", "energy_above_hull_meV_per_atom": 0, "magnetic_order": "antiferromagnetic"}, "notes_on_the_results": {"notes": ["The conductivity isn't settled, since at 300 K the calculated widths of its phonons are on average 11.2% of their frequencies, and we trust this perturbation theory only up to 8%. The fitted force constants give no imaginary phonon.", "The solution itself came to 0.48 W/(m K), as a mean over directions. That and the figures below may be far off, and count as no values. In our tests, crystals that were too anharmonic mostly came out at 0.4 to 0.9 times their measured conductivities, but CuI at 4 times. The force constants were fitted to the forces in 48 randomly displaced supercells, with Born charges found by perturbation theory with PBEsol+U, on the crystal as relaxed in that, with a U of 3.9 eV on Mn.", "By direction, the solution came to 0.26 W/(m K) in the plane of a and b, and 0.92 along c.", "The forces are those of the antiferromagnetic state that was calculated, at 0 K. Its spins then have less symmetry than the crystal, so the fit averages the force constants over their domains, and misses the harmonic forces by 0.5%. Heat that the spins carry is left out, and so is their scattering of phonons. That scattering would lower the lattice's part, above all where the spins are disordered. In our test at 300 K, MnF₂, MnO and MnTe, and NiO and Fe₂O₃ with a U, came out at 0.7 to 1.4 times their measured conductivities, but Cr₂O₃ at 3.4 times.", "The heat capacity is 1.32 MJ/(m³ K). In displacements as large as classical thermal motion's, the cubic forces are 27% of the harmonic ones. The strongest bonds set that figure, which says little of a loosely held atom. Over all the modes, most of which carry little heat, the phonons' widths are on average 11.2% of their frequencies. Four-phonon collisions make 20% of the scattering of those that carry the heat.", "Half of the heat is carried by phonons below 53 cm⁻¹, and nine tenths below 164, in a spectrum that reaches 226. Half is carried by free paths of over 2.0 nm, in modes that hold 3.1% of the heat capacity. Half is carried by phonons that are faster than 1.6 km/s, and half by those that live longer than 1.2 ps. These medians follow whichever modes still carry the heat, so more scattering can raise them. Those figures are of the mean over directions. In the worst one, half of the heat is carried by modes that hold 0.24% of the heat capacity, and the carriers' velocities have a median component that way of 1.2 km/s, and their lifetimes a median of 4.1 ps. In the best, those are 4.1%, 1.5 km/s and 0.96 ps.", "By frequency, in steps of 20 cm⁻¹ from zero, the shares of the heat are 28, 16, 7, 10, 9, 7, 1, 10, 7 and 4%, with 2% above 200. By branch, counted from the lowest at each wavevector, the first 6 carry 8, 9, 12, 7, 1 and 3%, and the other 84 together 59%.", "These are the 8 modes with the largest shares of the heat on this mesh of 225 wavevectors, each with its number of equivalent wavevectors, its frequency, speed and lifetime, and their joint share: branch 4 at q = (1/5, 0, 0), ×6, 17 cm⁻¹, 2.6 km/s, 8.2 ps, 4.1%; branch 3 at q = (0, 0, 1/9), ×2, 16 cm⁻¹, 2.7 km/s, 16 ps, 3.1%; branch 3 at q = (1/5, 0, 0), ×6, 10 cm⁻¹, 1.6 km/s, 15 ps, 2.7%; branch 3 at q = (1/5, 0, 1/9), ×12, 20 cm⁻¹, 2.2 km/s, 4.3 ps, 2.7%; branch 2 at q = (1/5, 1/5, 1/9), ×12, 17 cm⁻¹, 2.0 km/s, 5.5 ps, 2.3%; branch 2 at q = (1/5, 0, 1/9), ×12, 14 cm⁻¹, 1.6 km/s, 6.8 ps, 2.3%; branch 1 at q = (1/5, 0, 1/9), ×12, 11 cm⁻¹, 1.4 km/s, 7.0 ps, 1.9%; branch 1 at q = (2/5, 0, 1/9), ×12, 18 cm⁻¹, 2.0 km/s, 4.0 ps, 1.7%. The modes nearest Γ also stand for the longer waves that the mesh misses, so their shares, and those of the lowest frequencies, depend on the mesh. The four-phonon rates are sampled at random, so the lifetime and share of a mode that is scattered mostly that way can be far off.", "It would be 18% higher without four-phonon scattering, 1% higher with one isotope of each element, and the same by relaxation times. Tunnelling between modes gives 39% of it, or 0.19 W/(m K), which is left out of the shares of the heat above. Our own correction for the longest sound waves, which phono3py's mesh samples poorly, gives 5% of the conductivity. In grains of 100 nm, whose walls scatter every phonon, it is 0.46 W/(m K), or 96% as much. That includes 0.19 W/(m K) of tunnelling, which was calculated again with the walls' scattering added to the modes' widths. Of the heat in those grains, tunnelling aside, half is carried below 67 cm⁻¹ and nine tenths below 164, and the lowest three branches carry 28%. With tunnelling, the conductivity within such a grain is 0.25 W/(m K) along a, 0.25 along b and 0.90 along c. Tunnelling isn't calculated again for the mean values without four-phonon scattering and with one isotope of each element, but is held at 0.19 W/(m K).", "By the fitted force constants, the lowest optical mode at Γ is 8 cm⁻¹, moving the atoms mostly along c, with 81% of its kinetic energy on Br (81% on Br2) and 18% on Mn (18% on Mn2); and the lowest mode of the waves that double the cell, at M, is 9 cm⁻¹, moving the atoms mostly along c, with 74% of its kinetic energy on Br (67% on Br2) and 17% on Mn (15% on Mn2). Under 40 cm⁻¹ the fit can be off by tens of cm⁻¹, and can hide a weak instability. A mode can be low because its atoms are heavy, so these shares needn't show which atom is held most loosely.", "At 300 K its phonons are strongly damped. Heat then also shifts their frequencies, which is left out, and can change the value by a third or more.", "In its harmonic spectrum, by frozen waves, a mode at Γ or on the zone's boundary is too soft, beside the calculation's noise, to be sure of its frequency or that it's real."]}, "run_times": {"this_property": ["Drawing of randomly displaced supercells: 2 s on 4 vCPUs (Intel Xeon).", "r²SCAN+U+rVV10 single point, 52 runs (spin-polarised): from 13 s (90 atoms, 1 k-point) to 2.0 min (150 atoms, 1 k-point) on 16 vCPUs, summing to 34 min.", "PBEsol+U single point (30 atoms, 16 k-points, spin-polarised): 35 s on 4 vCPUs (AMD EPYC).", "PBEsol+U single point (30 atoms, 45 k-points, spin-polarised): 35 s on 16 vCPUs (AMD EPYC).", "PBEsol+U relaxation (30 atoms, 16 k-points, spin-polarised, 5 steps): 25 s on 16 vCPUs (AMD EPYC).", "PBEsol+U single point with band energies, 2 runs (30 atoms, 45 k-points, spin-polarised): 42 s (bands at 13 k-points) and 96 s (bands at 33 k-points) on 16 vCPUs (AMD EPYC).", "PBEsol+U DFPT permittivity and Born charges with their ground state (30 atoms, 16 k-points, further k-points of its own for the field's response, spin-polarised): 2.2 min on 16 vCPUs (AMD EPYC).", "phono3py and FourPhonon, phonon Boltzmann transport with three-phonon scattering and randomly sampled four-phonon processes, after a fit of force constants to given forces (30 atoms, 225 three-phonon q-points): 4.7 min on 16 vCPUs (AMD EPYC).", "Together these used 12 vCPU-hours."]}}